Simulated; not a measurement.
{"formula": "BiBO3", "space_group": "P2_1/c", "property": "point defect", "of": {"defect": "Si on B's site"}, "method": {"name": "HSE06 supercell at one k-point, with the atoms held where r²SCAN left them after a search in PBEsol, and corrected for its size", "program": "VASP 6.6.1, with our DFT code for the band gap and the permittivities, and pydefect 0.10.1 for the correction"}, "notes": ["Charges from +1 to −1 were calculated, in a supercell of 80 atoms whose images lie 10.1 Å apart. There, at one mean-value k-point, away from Γ, VASP relaxed eleven defect structures with PBEsol, and then, with r²SCAN, the best at each charge that the defect held. A relaxation stops, often at its first step in the second functional, once it is predicted to gain under 4 meV more in the first or 8 meV in the second, and that gain is counted. One that runs out of steps may have up to 50 meV left. The size correction (after Kumagai and Oba) uses a static permittivity of 12 to 24 by axis.", "Only the nearest neighbours are listed, so longer bonds may be left out.", "In such a compound of Bi, HSE06's gap may be too wide as well as too narrow, and the levels' depths err with it.", "The remaining notes are on the crystal's structure and ground state.", "With spin–orbit coupling a gap in r²SCAN is usually too narrow, so it needn't be nearer the real one than the gap without."], "values": {"host_band_gap_eV": 4.43, "stable_charges": [1, 0, -1], "transition_levels": [{"charges": "+1/0", "above_valence_band_eV": 3.32, "below_conduction_band_eV": 1.1}, {"charges": "0/-1", "above_valence_band_eV": 3.65, "below_conduction_band_eV": 0.78}]}, "structure": {"cell": {"a": 6.616, "b": 5.052, "c": 8.321, "beta": 109.25}, "sites": [["Bi", "4e", 0.2414, 0.2395, 0.1237], ["B", "4e", 0.2895, 0.7472, 0.8878], ["O", "4e", 0.1651, 0.6229, 0.4663], ["O", "4e", 0.2614, 0.0223, 0.363], ["O", "4e", 0.4296, 0.615, 0.3281]], "relaxed_in": "r²SCAN", "starting_structure": "a measured one from the Crystallography Open Database"}, "ground_state": {"method": "r²SCAN", "program": "our DFT code", "energy_above_hull_meV_per_atom": 0, "magnetic_order": "none"}, "notes_on_the_results": {"notes": ["VASP then ran HSE06 on three of the defect's structures and on the perfect cell, with the atoms held. Those are the states that were stable in r²SCAN or might become so, and the hybrid hasn't tested any other charge. The valence-band top is the perfect cell's highest level, moved by r²SCAN's step from its k-point to the true top, and the gap of 4.4 eV is HSE06's by our DFT code. These values leave out spin–orbit coupling, which narrows the ground state's gap by 0.46 eV.", "As the Fermi level rises through the gap, the defect's charge goes from +1 to 0, then −1. (+1/0) lies 3.32 eV above the valence-band top and 1.10 eV below the conduction-band bottom. (0/−1) lies 3.65 eV above the valence-band top and 0.78 eV below the conduction-band bottom.", "Counting from the valence-band top, the study from r²SCAN's energies, in the same gap, has (+1/0) at 3.26 eV; (0/−1) at 3.49 eV.", "At a charge of +1, it has 4 O at 1.62 to 1.71 Å, where B had 3 O at 1.38 Å, and lies 0.5 Å off the site, and one O atom has moved 1.0 Å towards the defect's site. At a charge of 0, with one unpaired electron and 76% of the atoms' spin on one Bi, it has 4 O at 1.62 to 1.68 Å, where B had 3 O at 1.38 Å, and lies 0.4 Å off the site, and one O atom has moved 1.3 Å towards the defect's site. At a charge of −1, it has 3 O at 1.65 Å, where B had 3 O at 1.38 Å, and lies 0.6 Å off the site.", "The remaining notes are on the crystal's structure and ground state.", "Without spin–orbit coupling, a wide gap in r²SCAN of an oxide of Bi is typically within about 10% of the measured edge of absorption."], "on_the_method": {"known_error": "Twenty donors' levels were 0.13 eV from measured ones on average, but the eight deeper than 0.1 eV were 0.3 off and the worst 1.2."}}, "run_times": {"this_property": ["Our DFT code, r²SCAN single point, 2 runs (20 atoms): 7 s (36 k-points) and 19 s (150 k-points) on 4 vCPUs.", "Our DFT code, HSE06 single point with band energies (20 atoms, 24 k-points, bands at 3 k-points): 1.8 min on 16 vCPUs (Intel Xeon).", "Our DFT code, r²SCAN single point with band energies (20 atoms, 72 k-points, bands at 4 k-points): 21 s on 4 vCPUs (AMD EPYC).", "Our DFT code, r²SCAN DFPT Γ-point phonons, permittivity and Born charges with their ground state (20 atoms, 36 k-points, further k-points of its own for the field's response): 41 s on 16 vCPUs (AMD EPYC).", "pydefect, finite-size charge corrections, 12 runs: 2 to 4 s each on 4 vCPUs (AMD EPYC), summing to 26 s.", "Its runs, timed or not, include those on the perfect crystal, and the semilocal search for the defect's structures."]}}